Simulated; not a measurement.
{"material": "amorphous Si₃N₄", "defect": "S in place of Si", "method": "These results are calculated by density functional theory, in the hybrid HSE06 unless a key names another functional. The film is modelled by 6 periodic cells, with no surface, which were chosen from 32 for a low energy, a wide gap and few dangling bonds. First learned NEP potentials quenched them from the melt at about 20 K/ps and a chosen density, with springs against gas molecules, and the learned PET-MAD-S 1.6 annealed those. r²SCAN then aged each by keeping whichever of over 100 local disturbances lowered it, and r²SCAN+rVV10 relaxed it to zero stress. Plain r²SCAN then relaxed its atoms once more. Each site is a random Si atom of a cell. The film only relaxes about the defect, and isn't melted or annealed with it, so an impurity that was there during growth may be bonded otherwise. Our plane-wave PAW DFT code relaxed each charge at fixed volume and spin, first in r²SCAN (500 eV) from distorted starts and from the neighbouring charges' structures, and then in HSE06 (450 eV) from the best of those, at Γ. Spin–orbit coupling and zero-point motion are left out. Charged cells have Kumagai and Oba's correction, and vertical levels that of Gake et al., both in our own code, with the film's dielectric constants from perturbation theory in r²SCAN, at Γ in one to three of its cells.", "known_error": "In our tests, mostly on vacancies, H and main-group guests in oxides and nitrides, a site's thermodynamic level in HSE06 moved by 0.05 eV in VASP at the same structures (root mean square), by 0.2 in a cell four times as large, and by 0.2 with 60% more starts, which moved a mean of six sites by 0.1. Most hardly moved, and a few by 1 eV or more. Those starts moved HSE06's vertical levels by 0.4 eV, and formation energies in both HSE06 and r²SCAN by 0.2, apart from two sites in Si₃N₄. Where we compared them, HSE06's gaps of such cells lay from about 1.5 eV under measured ones (SiO₂ and AlN) to about 1 over (Nb₂O₅), so whether a level near an edge is in a real film's gap isn't settled.", "check_against_measurements": "We found no measured level of an identified defect in an amorphous nitride. In HSE06, eleven vertical levels in amorphous oxides were 0.9 eV from measured absorption, photoemission and detrapping energies (root mean square), which misses our bar of 0.6, though an absorption also has the attraction that these leave out. The error in a change was 1.2 eV, against 2.1 for predicting none. HSE06's thermodynamic levels in two silicate glasses failed against redox potentials in melts: under 80% of pairs were in order, and changes were worse than predicting none. A melt compensates each charge and these cells don't, and the errors follow the defect's charge, by about 1 eV for each unit.", "definitions": "A level is the Fermi level at which two relaxed charges are equal in energy, whatever barrier lies between them. A vertical level keeps the atoms of its first charge, and has no attraction between electron and hole. Each method's edges are its own highest filled and lowest empty levels of the same cell with nothing added. They can be tail states, and they and the film's own traps can lie on the miscoordinated atoms that a fast quench leaves. U is the level at which a charge gains an electron less that at which it loses one. It is given only at sites where every carrier is on or beside the defect, and the spin on the S changes in both steps with no bond between anions made or broken, so its mean needn't be the difference of the mean levels. A carrier counts as spread if under about half of it lies in a sphere of 15 atoms' volume. So small a cell can't hold a shallow, hydrogen-like state. A state with no unpaired electron is spin-restricted. Each method has its own state of each charge, which is the lowest that it found, except that one with a spread carrier has to be 0.7 eV lower to count, and one with a carrier trapped elsewhere 0.5 eV. Charges that weren't tried can be lower, as the film itself can trap further carriers. A bond is any contact within 0.45 Å of the covalent radii's sum that no third atom bridges at over 80°. Formation energies have the Fermi level at the method's own valence edge, and exchange atoms with orthorhombic S₈ and Si. They leave out what the glass itself gained, where undoing the defect shows a gain. If the S held all the change, its formal valence would be the charge plus 4.", "charges_tried": ["+2", "+1", "0", "−1"], "sites": 6, "levels": [{"charges": "+2/+1", "above_valence_edge_in_hse06_ev": {"mean": 1.16, "standard_deviation": 0.44, "sites": 6}, "below_conduction_edge_in_hse06_ev": {"mean": 3.05, "standard_deviation": 0.54, "sites": 6}, "above_valence_edge_by_site_in_hse06_ev": [0.88, 1.44, 0.51, 0.95, 1.57, 1.6], "above_valence_edge_in_r2scan_ev": {"mean": 0.33, "standard_deviation": 0.47, "sites": 6}}, {"charges": "+1/0", "above_valence_edge_in_hse06_ev": {"mean": 0.38, "standard_deviation": 0.41, "sites": 6}, "below_conduction_edge_in_hse06_ev": {"mean": 3.83, "standard_deviation": 0.41, "sites": 6}, "above_valence_edge_by_site_in_hse06_ev": [0.26, 0.69, 0.03, 0.19, 1.06, 0.06], "above_valence_edge_in_r2scan_ev": {"mean": -0.13, "standard_deviation": 0.43, "sites": 6}}, {"charges": "0/−1", "above_valence_edge_in_hse06_ev": {"mean": 2.92, "standard_deviation": 0.18, "sites": 6}, "below_conduction_edge_in_hse06_ev": {"mean": 1.29, "standard_deviation": 0.27, "sites": 6}, "above_valence_edge_by_site_in_hse06_ev": [3.19, 2.88, 2.72, 2.81, 2.81, 3.11], "above_valence_edge_in_r2scan_ev": {"mean": 2.09, "standard_deviation": 0.15, "sites": 6}}, {"charges": "+2/0", "above_valence_edge_in_hse06_ev": {"mean": 0.77, "standard_deviation": 0.38, "sites": 6}, "below_conduction_edge_in_hse06_ev": {"mean": 3.44, "standard_deviation": 0.44, "sites": 6}, "above_valence_edge_by_site_in_hse06_ev": [0.57, 1.06, 0.27, 0.57, 1.31, 0.83], "above_valence_edge_in_r2scan_ev": {"mean": 0.1, "standard_deviation": 0.36, "sites": 6}}], "vertical_levels": [{"from_charge": "+2", "to_charge": "+1", "above_valence_edge_in_hse06_ev": {"mean": 3.26, "standard_deviation": 0.15, "sites": 3}, "below_conduction_edge_in_hse06_ev": {"mean": 0.9, "standard_deviation": 0.29, "sites": 3}, "above_valence_edge_by_site_in_hse06_ev": [3.2, null, null, 3.44, null, 3.15], "notes_on_hse06": ["At 3 of the 6 sites there is no value, as a carrier lay away from the defect, the orbital nearest the gap wasn't the defect's, the changed state wasn't found on it, or a calculation failed. The mean leaves such sites out."]}, {"from_charge": "+1", "to_charge": "+2", "above_valence_edge_in_hse06_ev": {"mean": -0.53, "sites": 1}, "below_conduction_edge_in_hse06_ev": {"mean": 4.44, "sites": 1}, "above_valence_edge_by_site_in_hse06_ev": [null, null, null, null, null, -0.53], "notes_on_hse06": ["At 5 of the 6 sites there is no value, as a carrier lay away from the defect, the orbital nearest the gap wasn't the defect's, the changed state wasn't found on it, or a calculation failed. The mean leaves such sites out.", "At 1 of the 6 sites it lies within the valence band."]}, {"from_charge": "+1", "to_charge": "0", "above_valence_edge_in_hse06_ev": {"mean": 1.74, "standard_deviation": 0.55, "sites": 6}, "below_conduction_edge_in_hse06_ev": {"mean": 2.46, "standard_deviation": 0.66, "sites": 6}, "above_valence_edge_by_site_in_hse06_ev": [1.76, 1.71, 0.81, 1.61, 2.17, 2.4]}, {"from_charge": "0", "to_charge": "+1", "above_valence_edge_in_hse06_ev": {"mean": 0.09, "sites": 1}, "below_conduction_edge_in_hse06_ev": {"mean": 4.01, "sites": 1}, "above_valence_edge_by_site_in_hse06_ev": [null, null, null, null, 0.09, null], "notes_on_hse06": ["At 5 of the 6 sites there is no value, as a carrier lay away from the defect, the orbital nearest the gap wasn't the defect's, the changed state wasn't found on it, or a calculation failed. The mean leaves such sites out."]}, {"from_charge": "−1", "to_charge": "0", "above_valence_edge_in_hse06_ev": {"mean": 0.61, "standard_deviation": 0.18, "sites": 6}, "below_conduction_edge_in_hse06_ev": {"mean": 3.6, "standard_deviation": 0.19, "sites": 6}, "above_valence_edge_by_site_in_hse06_ev": [0.7, 0.66, 0.9, 0.49, 0.48, 0.43]}], "u_by_charge_in_hse06_ev": {"+1": {"mean": -0.78, "standard_deviation": 0.39, "sites": 6}, "0": {"mean": 2.54, "standard_deviation": 0.49, "sites": 6}}, "states_in_hse06": [{"charge": "+2", "sites_where_it_is_the_lowest_of_the_charges_tried_somewhere_in_the_gap": 6, "sites_by_unpaired_electrons": {"0": 6}, "bonds_of_the_added_S": {"N": {"mean_number": 4.0, "mean_length_angstrom": 1.59}}, "formation_energy_in_r2scan_ev": {"mean": 5.41, "standard_deviation": 0.57, "sites": 6}}, {"charge": "+1", "sites_by_where_its_carriers_lie": {"on or beside the defect": 6}, "sites_where_it_is_the_lowest_of_the_charges_tried_somewhere_in_the_gap": 0, "sites_by_unpaired_electrons": {"1": 6}, "sites_by_element_with_most_spin": {"N": 4, "S": 2}, "spin_on_the_added_S_where_the_state_has_unpaired_electrons": {"mean": 0.25, "standard_deviation": 0.06, "sites": 6}, "bonds_of_the_added_S": {"N": {"mean_number": 3.5, "mean_length_angstrom": 1.67}}, "formation_energy_in_r2scan_ev": {"mean": 5.74, "standard_deviation": 0.62, "sites": 6}}, {"charge": "0", "sites_by_where_its_carriers_lie": {"on or beside the defect": 6}, "sites_where_it_is_the_lowest_of_the_charges_tried_somewhere_in_the_gap": 6, "sites_by_unpaired_electrons": {"0": 6}, "bonds_of_the_added_S": {"N": {"mean_number": 3.2, "mean_length_angstrom": 1.67}}, "formation_energy_in_r2scan_ev": {"mean": 5.62, "standard_deviation": 0.59, "sites": 6}}, {"charge": "−1", "sites_by_where_its_carriers_lie": {"on or beside the defect": 6}, "sites_where_it_is_the_lowest_of_the_charges_tried_somewhere_in_the_gap": 6, "sites_by_unpaired_electrons": {"1": 6}, "sites_by_element_with_most_spin": {"S": 5, "N": 1}, "spin_on_the_added_S_where_the_state_has_unpaired_electrons": {"mean": 0.4, "standard_deviation": 0.07, "sites": 6}, "bonds_of_the_added_S": {"N": {"mean_number": 2.2, "mean_length_angstrom": 1.69}, "Si": {"mean_number": 0.2, "mean_length_angstrom": 2.24}}, "formation_energy_in_r2scan_ev": {"mean": 7.71, "standard_deviation": 0.57, "sites": 6}}], "film": {"cells": 6, "atoms_in_a_cell": {"N": 64, "Si": 48}, "atoms_of_all_its_cells_by_number_of_bonds_in_r2scan": {"N": {"2": 9, "3": 355, "4": 20}, "Si": {"4": 277, "5": 11}}, "density_in_r2scan_rvv10_g_per_cm3": 3.07, "static_dielectric_constant_in_r2scan": 8.51, "electronic_dielectric_constant_in_r2scan": 4.21, "gap_in_hse06_ev": 4.21, "gap_in_r2scan_ev": 3.29, "cells_found_to_trap_one_hole_stably_with_nothing_added_in_hse06": "6 of 6", "level_of_that_hole_above_valence_edge_in_hse06_ev": {"mean": 0.37, "standard_deviation": 0.08, "sites": 6}, "cells_found_to_trap_one_electron_stably_with_nothing_added_in_hse06": "6 of 6", "level_of_that_electron_above_valence_edge_in_hse06_ev": {"mean": 3.05, "standard_deviation": 0.23, "sites": 6}}, "run_times": ["a batch of r²SCAN relaxations in our DFT code, 167 runs (112 atoms): 10 to 804 s each on 16 vCPUs (AMD EPYC).", "a batch of HSE06 relaxations in our DFT code, 41 runs (112 atoms): 22 to 283 s each on 16 vCPUs (AMD EPYC).", "a batch of HSE06 single points in our DFT code, 6 runs (112 atoms): 57 to 131 s each on 16 vCPUs (AMD EPYC)."]}